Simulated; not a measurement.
{"formula": "Rh2PtSn4", "space_group": "C2/m", "property": "electric field gradients and quadrupole couplings", "method": {"name": "r²SCAN", "program": "dft", "known_error": "These runs use's own PAW data, which differ from the ground state's."}, "notes": ["The gradients are for atoms at rest. Vzz is the tensor's principal value of largest size. A site's number counts its element's sites in the structure's order.", "Spin–orbit coupling is left out, which can move the gradients at and beside Pt and Sn. In our tests it moved some heavy elements' by next to nothing, and Bi's in Bi₂Se₃ by over half.", "We haven't compared a gradient at Pt with measurement, so the known error doesn't cover it."], "caution": "Some of these results are doubtful; see the notes after them.", "values": {"sites": {"Rh": {"Vzz_1e21_V_per_m2": 5.27, "asymmetry": 0.3}, "Pt": {"Vzz_1e21_V_per_m2": -18.2, "asymmetry": 0.85, "Vzz_axis": "towards a neighbouring Rh"}, "Sn1": {"Vzz_1e21_V_per_m2": -13.0, "asymmetry": 0.63}, "Sn2": {"Vzz_1e21_V_per_m2": 12.0, "asymmetry": 0.88}}}, "structure": {"cell": {"a": 13.329, "b": 3.675, "c": 6.523, "beta": 116.61}, "sites": [["Rh", "4i", 0.2489, 0, 0.2982], ["Pt", "2a", 0, 0, 0], ["Sn", "4i", 0.1017, 0, 0.4701], ["Sn", "4i", 0.3558, 0, 0.031]], "relaxed_in": "r²SCAN", "starting_structure": "a calculated one from the Alexandria database"}, "ground_state": {"method": "r²SCAN", "program": "dft", "energy_above_hull_meV_per_atom": 62, "magnetic_order": "none"}, "notes_on_the_results": {"notes": ["By Löwdin's projections in the DFT code, Pt's d orbitals hold 9.08 electrons, and dxy + dx²−y² − (dxz + dyz)/2 − dz² is +0.06, with z along the axis of Vzz. These counts move charge from anions to cations, so they compare only between sites with like neighbours, and to about 0.03 electron. A positive imbalance makes Vzz more positive, but uneven p orbitals, which aren't counted, often outweigh it.", "The gradient at Pt is what is left of large parts that cancel.", "At Rh, Sn1 and Sn2, a coarser mesh of k-points may change the gradient by up to a quarter, or by 0.04 × 10²¹ V/m² where it is small.", "Where the asymmetry is near 1, Vzz's sign and axis say little.", "The remaining notes are on the crystal's structure and ground state.", "Another structure of this formula, one from Alexandria in space group R-3m, lies 29 meV per atom below the crystal."]}, "run_times": {"this_property": ["r²SCAN single point with electric field gradients (7 atoms, 3,000 k-points): 43 s on 16 vCPUs (Intel Xeon).", "r²SCAN single point with electric field gradients on a coarser k-mesh as a check (7 atoms, 1,536 k-points): 2.2 min on 4 vCPUs (Intel Xeon).", "r²SCAN single point (7 atoms, 648 k-points): 15 s on 16 vCPUs (Intel Xeon).", "Together these used 24 vCPU-minutes."]}}